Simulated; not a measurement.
{"formula": "SrCaAl2Si2N6", "space_group": "P1", "property": "elastic stiffness", "method": {"name": "r²SCAN, from the stresses under strains of about 1% with the atoms relaxed, at 0 K", "program": "dft", "known_error": "In our tests of r²SCAN on semiconductors and insulators without moments, the bulk modulus was typically 6% from the measured one (167 crystals), and the shear modulus 4%, mostly too high (57)."}, "notes": ["The constants are the independent ones, in Voigt's notation, with x along a and y in the plane of a and b.", "The first three moduli are a polycrystal's, as Hill's means of Reuss's and Voigt's bounds, and they give the sound speeds and the Debye temperature. The hydrostatic bulk modulus is a single crystal's, in the limit of zero pressure. The minimum conductivity is Cahill's estimate of what vibrations alone would carry in the same solid fully disordered, at high temperature, and isn't the crystal's.", "An elastically stable crystal can still have unstable vibrations.", "The remaining notes are on the crystal's structure and ground state.", "The gap in r²SCAN is typically 20 to 30% too narrow, by our tests."], "values": {"bulk_modulus_GPa": 175, "shear_modulus_GPa": 99.7, "young_modulus_GPa": 251, "poisson_ratio": 0.26, "elastically_stable": true, "elastic_constants_GPa": {"C11": 366, "C12": 81.5, "C13": 97.3, "C22": 308, "C23": 130, "C33": 286, "C44": 102, "C55": 97.2, "C66": 99.2, "C14": 21.5, "C15": 3.3, "C16": 2.0, "C24": -30.7, "C25": 1.1, "C26": -4.8, "C34": 11.3, "C35": -3.4, "C36": 2.9, "C45": 2.3, "C46": -0.6, "C56": 16.8}, "density_g_per_cm3": 3.71, "hydrostatic_bulk_modulus_GPa": 175, "bulk_modulus_bounds_GPa": [175, 175], "shear_modulus_bounds_GPa": [96.2, 103], "universal_anisotropy_index": 0.36, "bulk_over_shear_modulus": 1.76, "young_moduli_along_x_y_z_GPa": [322, 231, 216], "linear_compressibilities_along_x_y_z_per_TPa": [1.77, 1.93, 2.02], "longitudinal_sound_speed_km_per_s": 9.11, "transverse_sound_speed_km_per_s": 5.18, "mean_sound_speed_km_per_s": 5.76, "debye_temperature_K": 749, "minimum_lattice_thermal_conductivity_W_per_m_K": 2.1}, "structure": {"cell": {"a": 5.109, "b": 5.681, "c": 5.717, "alpha": 119.87, "beta": 90.1, "gamma": 90.16}, "sites": [["Sr", "1a", 0, 0, 0], ["Ca", "1a", 0.4976, 0.6258, 0.6131], ["Al", "1a", 0.0228, 0.3047, 0.6474], ["Al", "1a", 0.525, 0.3474, 0.9887], ["Si", "1a", 0.0177, 0.6563, 0.2974], ["Si", "1a", 0.5205, 0.994, 0.3427], ["N", "1a", 0.3559, 0.683, 0.2365], ["N", "1a", 0.3806, 0.23, 0.6487], ["N", "1a", 0.4995, 0.084, 0.0949], ["N", "1a", 0.8534, 0.9676, 0.419], ["N", "1a", 0.8781, 0.4379, 0.9872], ["N", "1a", 0.991, 0.5526, 0.5306]], "relaxed_in": "r²SCAN", "starting_structure": "a calculated one from the Materials Project"}, "ground_state": {"method": "r²SCAN", "program": "dft", "energy_above_hull_meV_per_atom": 12, "magnetic_order": "none"}, "run_times": {"this_property": ["r²SCAN relaxation in a fixed cell for the elastic constants, 13 runs (12 atoms, 150 k-points): from 11 s (2 steps) to 21 s (5 steps) on 16 vCPUs (AMD EPYC), summing to 3.8 min."]}}